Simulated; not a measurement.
{"formula": "LaYO2Br2", "space_group": "P4mm", "property": "orbital make-up of the electronic states", "method": {"name": "r²SCAN+rVV10, with Löwdin's projections of the states", "program": "our DFT code", "known_error": "In our tests on 61 crystals, our DFT code and VASP agreed within 0.05 eV on a centre and 1 point on a share nine times in ten, but another choice of orbitals often changes a share by 10 to 60% of itself, and typically moves a centre by 0.1 eV, or by 0.3 for an early metal's d and 0.7 for a metal's p."}, "notes": ["Our DFT code projects the states on free atoms' orbitals, made orthogonal by Löwdin's method, and our own script averages over energy, so counts and shares are approximate.", "A shell's centre is the mean energy of the middle 80% of its filled states, over all its element's atoms, and its marks are the means around their 10% and 90% points. Its count includes its share of the bonds, so a formally empty shell has one too.", "What a shell has below the lowest energy that is counted, as in the 2s bands of N, O and F, is left out, so its count can be short.", "Energies are from the valence-band top, and states are counted down to −12 eV. A shell may have gaps between its marks, so its centre is a mean and needn't be a level. Weight in a distant band can pull a mark far out, and the centre too.", "The shares of the highest filled and the lowest empty state are means over any states that are degenerate with them. Those within 0.3 eV can differ, since a flatter band nearby can outweigh that state.", "The rest of the states lies in shells that aren't named, such as most elements' outer s, or in no orbital, as between the atoms. Most metals' empty p shells aren't projected on, so their neighbours' counts and shares take in part of that weight.", "The d shells of La and Y are wide enough to take in part of the neighbours' states, so their weight in the filled states can be too high.", "The f shell of La is empty in the free atom, so its count is mixed in from other states, and its weight in the filled states depends much on the projection.", "r²SCAN puts the empty f levels of La too low, so their share of the lowest empty states can be too high.", "These states are calculated without spin–orbit coupling, which would split Br 4p.", "The remaining notes are on the crystal's structure and ground state.", "The gap in r²SCAN+rVV10 is typically 20 to 30% too narrow, by our tests."], "structure": {"cell": {"a": 3.977, "c": 7.861}, "sites": [["La", "1a", 0, 0, 0], ["Y", "1b", 0.5, 0.5, 0.297], ["O", "2c", 0.5, 0, 0.1625], ["Br", "1a", 0, 0, 0.5016], ["Br", "1b", 0.5, 0.5, 0.8022]], "relaxed_in": "r²SCAN+rVV10", "starting_structure": "a calculated one from the Open Quantum Materials Database"}, "values": {"filled_shells": {"La 5d": {"electrons_per_atom": 1.2, "centre_eV": -2.3, "lower_mark_eV": -3.2, "upper_mark_eV": -1.0}, "La 4f": {"electrons_per_atom": 0.2, "centre_eV": -1.33, "lower_mark_eV": -2.6, "upper_mark_eV": -0.4}, "Y 4d": {"electrons_per_atom": 1.2, "centre_eV": -2.19, "lower_mark_eV": -3.0, "upper_mark_eV": -1.0}, "O 2p": {"electrons_per_atom": 4.8, "centre_eV": -1.74, "lower_mark_eV": -2.9, "upper_mark_eV": -0.5}, "Br 4p": {"electrons_per_atom": 5.4, "centre_eV": -1.45, "lower_mark_eV": -2.9, "upper_mark_eV": -0.4}}, "shares_within_0.3_eV_of_the_valence_band_top_percent": {"Br 4p": 66, "O 2p": 30, "La 4f": 1, "La 5d": 1, "the rest": 2}, "shares_within_0.3_eV_of_the_conduction_band_bottom_percent": {"La 4f": 50, "La 5d": 34, "Y 4d": 5, "O 2p": 2, "Br 4p": 1, "the rest": 9}, "shares_of_the_highest_filled_state_percent": {"Br 4p": 75, "O 2p": 20, "Y 4d": 1, "La 4f": 1, "the rest": 3}, "shares_of_the_lowest_empty_state_percent": {"La 4f": 44, "La 5d": 37, "Y 4d": 7, "O 2p": 1, "the rest": 11}}, "ground_state": {"method": "r²SCAN+rVV10", "program": "our DFT code", "energy_above_hull_meV_per_atom": 28, "magnetic_order": "none"}, "run_times": {"this_property": ["Our DFT code, r²SCAN+rVV10 single point with density of states (6 atoms, 196 k-points, 1,372-point k-mesh for the density of states): 9 s on 16 vCPUs (Intel Xeon)."]}}